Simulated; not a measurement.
{"formula": "KCu2CrCl8", "space_group": "P-1", "property": "relaxed structure and formation energy", "method": {"name": "r²SCAN+U+rVV10 (U = 3 eV on Cu and 1 eV on Cr)", "program": "dft", "known_error": "On oxides, oxysalts and halides of mono- and divalent Cu in our tests, each left out of the fit of its elements' energies, it missed measured formation enthalpies by 0.02 eV per atom on average. Its competing phases and elements may have used any of our builds. Put on one zero, their energies agreed within 0.13 meV per atom in nine of ten, but about one magnetic run in fifty ended in another state."}, "notes": ["A learned potential took the relaxation's first steps, and DFT finished it. No distortion of lower symmetry was looked for, except any that an order of spins or orbitals brings, so the crystal may be unstable against one.", "The hull is built from a list of measured and predicted phases of these elements, in the same method. Most of those were relaxed by a learned potential and then loosely by DFT, which in a few left the potential's cell as it was.", "The energies of the metals with a U, and of O₂, F₂ and Cl₂, each have a shift that is fitted to measured formation enthalpies.", "A label such as Cl1 counts that element's sites, in the structure's order.", "The formation energy is relative to bcc K, Cu's fitted energy, Cr's fitted energy and Cl₂'s fitted energy.", "Our list of phases has no other structure of this formula, so none was compared.", "Its gap is called direct or indirect in the zone of the magnetic cell, which is twice as large as the crystal's primitive cell and folds its bands.", "In our tests on five chlorides and bromides, the gap in r²SCAN with a U was up to 1.5 eV too narrow.", "r²SCAN+U+rVV10 can choose the wrong magnetic order, or give one to a crystal that really has none."], "caution": "Some of these results are doubtful; see the notes after them.", "values": {"formation_energy_eV_per_atom": -1.203, "energy_above_hull_meV_per_atom": 36, "band_gap_eV": 1.32, "gap_is_direct": false, "least_direct_gap_eV": 1.36, "density_g_per_cm3": 2.89, "volume_Å3_per_atom": 24.03, "magnetic_order": "antiferromagnetic", "kind_of_order_is_decided_in_this_method": true, "net_moment_μB_per_formula_unit": 0.0, "dimensions_of_bonding": 3, "is_polar": false, "nearest_neighbours_Å": {"Cu–Cl": 2.29, "Cr–Cl": 2.34, "K–Cl": 3.22}, "neighbours": {"K": "8 Cl at 3.22 to 3.63 Å [4 more Cl at 4.29 to 4.30 Å]", "Cu": "5 Cl at 2.29 to 2.58 Å [CuCl₅ square pyramid]", "Cr": "6 Cl (2 at 2.34, 2 at 2.35 and 2 at 2.37 Å) [CrCl₆ octahedron, angles 86 to 94°]", "Cl1": "1 Cr at 2.37 Å, 1 Cu at 2.58 Å (Cr–Cl–Cu 126°) and 1 K at 3.24 Å", "Cl2": "1 Cu at 2.29 Å and 1 Cr at 2.35 Å (Cu–Cl–Cr 87°)", "Cl3": "1 Cu at 2.30 Å, 1 Cr at 2.34 Å (Cu–Cl–Cr 88°) and 1 K at 3.25 Å", "Cl4": "2 Cu at 2.29 and 2.31 Å (94° apart) and 2 K at 3.22 and 3.63 Å"}, "shortest_distances_of_other_pairs_Å": {"Cu–Cr": 3.21, "Cu–Cu": 3.37}, "lowest_mixture_of_other_formulas": [{"formula": "CuCl2", "space_group": "C2/m", "share_of_atoms": 0.5, "formation_energy_eV_per_atom": -0.754, "structure_is_from": "the Materials Project"}, {"formula": "K3Cr2Cl9", "space_group": "P6_3/mmc", "share_of_atoms": 0.389, "formation_energy_eV_per_atom": -1.809, "structure_is_by_analogy": true}, {"formula": "CrCl3", "space_group": "R-3", "share_of_atoms": 0.111, "formation_energy_eV_per_atom": -1.428, "structure_is_from": "the Materials Project"}], "energy_above_that_mixture_meV_per_atom": 36}, "structure": {"cell": {"a": 5.87, "b": 6.396, "c": 8.234, "alpha": 71.1, "beta": 80.51, "gamma": 85.47}, "sites": [["K", "1a", 0, 0, 0], ["Cu", "2i", 0.4337, 0.4934, 0.2085], ["Cr", "1g", 0, 0.5, 0.5], ["Cl", "2i", 0.1396, 0.4947, 0.7557], ["Cl", "2i", 0.2763, 0.23, 0.4568], ["Cl", "2i", 0.2722, 0.7594, 0.3275], ["Cl", "2i", 0.4942, 0.7588, 0.9388]], "relaxed_in": "r²SCAN+U+rVV10 (U = 3 eV on Cu and 1 eV on Cr)", "before_relaxation": {"source": "a calculated one from the Alexandria database", "space_group": "P-1", "cell": {"a": 6.009, "b": 6.646, "c": 8.389, "alpha": 71.68, "beta": 80.58, "gamma": 86.1}, "sites": [["K", "1a", 0, 0, 0], ["Cu", "2i", 0.4265, 0.4969, 0.2056], ["Cr", "1g", 0, 0.5, 0.5], ["Cl", "2i", 0.149, 0.4815, 0.7484], ["Cl", "2i", 0.2643, 0.2441, 0.4463], ["Cl", "2i", 0.2687, 0.7506, 0.3311], ["Cl", "2i", 0.4905, 0.7497, 0.9409]]}}, "notes_on_the_results": {"notes": ["Through its 5 Cl, Cu shares edges with 1 Cu and 1 Cr, and a corner with 1 Cr. Through its 6 Cl, Cr shares edges with 2 Cu, and corners with 2 Cu. That count leaves out K.", "Occupations of the d shells' natural orbitals, out of 1 for each spin, with U = 1 eV on Cr and 3 eV on Cu: Cu, majority 1.00 × 3, 0.99 × 2 and minority 1.00 × 3, 0.99, 0.45; Cr, majority 0.99, 0.98 × 2, 0.38 × 2 and minority 0.26 × 2, 0.09, 0.08, 0.07.", "The electrons with a U may settle in several states, and this is the lowest that a search found in this cell."]}, "run_times": {"relaxation_and_ground_state": ["The learned potential PET-OMat, first guess at the structure, which DFT may not use (12 atoms): 10 s on 4 vCPUs (AMD EPYC).", "r²SCAN+U+rVV10 single point, 22 runs (spin-polarised): from 7 s (24 atoms, 12 k-points, light settings) to 48 s (24 atoms, 80 k-points) on 16 vCPUs (Intel Xeon), summing to 4.6 min.", "r²SCAN+U+rVV10 single point, 6 runs (12 atoms, 24 k-points, light settings): from 11 s to 31 s (spin-polarised) on 4 vCPUs (Intel Xeon), summing to 2.4 min.", "r²SCAN+U+rVV10 search for the lowest filling of the orbitals (12 atoms, 12 k-points, spin-polarised, light settings): 46 s on 4 vCPUs (Intel Xeon).", "r²SCAN+U+rVV10 search for the lowest filling of the orbitals (24 atoms, 8 k-points, spin-polarised, light settings): 13 s on 16 vCPUs (Intel Xeon).", "r²SCAN+U+rVV10 relaxation (12 atoms, 36 k-points, spin-polarised, 6 steps): 19 s on 16 vCPUs (AMD EPYC).", "r²SCAN+U+rVV10 single point with band energies, 3 runs (24 atoms, 80 k-points, spin-polarised): from 41 s (bands at 30 k-points) to 69 s (bands at 107 k-points) on 16 vCPUs (Intel Xeon), summing to 2.7 min.", "Together these used 2.3 vCPU-hours."]}}